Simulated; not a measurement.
{"formula": "SrSnP", "space_group": "P4/nmm", "property": "optical response and colour of a metal", "method": {"name": "r²SCAN+rVV10", "program": "dft", "known_error": "In our tests on 21 metals, its reflectance near 633 nm missed the measured one by 4 percentage points in the median, but by 19 to 28 in copper, TiN and AuAl₂, and in an earlier test by 38 in VN."}, "notes": ["The spectrum is that of independent particles, without local fields or spin–orbit coupling. The free electrons' damping isn't calculated, but taken as 0.1 eV. The transitions between bands are smeared by 0.1 eV, and their lifetimes, which would smooth peaks and dips, are left out.", "A reflectance is a flat surface's at normal incidence, and the colour is that of its mirror reflection in daylight. They and ε are means over polarisations. The film is free-standing and has that mean ε, and the sunlight is AM1.5G. The sphere is far smaller than the wavelength, and a value for a range is a mean over photon energy. The dip is the lowest clear local minimum from 390 to 750 nm, and its place is only rough.", "The lowest plasmon is taken as the first energy at which ε₁ rises through zero with an ε₂ under 2, or under 5 if that zero is sharp. The strongest peak of energy loss can lie far higher. Over 8 eV ε₁ often grazes zero, so the plasmon can be many eV wide, and another zero could have counted. Its energy hasn't been tested against measurement."], "structure": {"origin_choice": 2, "cell": {"a": 4.356, "c": 8.941}, "sites": [["Sr", "2c", 0.25, 0.25, 0.1672], ["Sn", "2c", 0.25, 0.25, 0.5517], ["P", "2c", 0.25, 0.25, 0.8263]], "relaxed_in": "r²SCAN+rVV10", "starting_structure": "a calculated one from the Materials Project"}, "values": {"unscreened_plasma_energy_of_free_electrons_eV": 4.15, "least_unscreened_plasma_energy_over_polarisations_eV": 1.83, "polarisation_of_plasmon_and_onset": "across c", "lowest_plasmon_eV": 12.67, "interband_onset_eV": null, "reflectance_percent": {"450 nm": 32, "550 nm": 41, "633 nm": 40, "650 nm": 38}, "permittivity_at_633_nm": {"ε1": 7.2, "ε2": 9.6}, "dip_in_reflectance": {"wavelength_nm": 410, "reflectance_percent": 27}, "interband_ε2": {"0.5 eV": 2.0, "0.75 eV": 1.8, "1 eV": 2.4, "1.25 eV": 8.1, "1.5 eV": 8.2, "2 eV": 9.8, "3 eV": 7.0, "5 eV": 9.5}, "colour_CIELAB": {"L*": 70, "a*": -3, "b*": 11, "C*": 12}, "sunlight_absorbed_by_an_opaque_piece_percent": 55, "daylight_through_a_10_nm_film_percent": 42, "width_of_hyperbolic_range_eV": 0.57, "absorption_of_a_small_sphere_in_water_um2_per_um3": {"400 to 700 nm": 22, "700 to 1350 nm": 11}, "mean_interband_ε2_from_800_to_2500_nm": 4.6}, "ground_state": {"method": "r²SCAN+rVV10", "program": "dft", "energy_above_hull_meV_per_atom": 0, "magnetic_order": "none"}, "notes_on_the_results": {"notes": ["The free electrons' plasma energy is 4.15 eV (4.9 across c and 1.8 along c). The plasmon is given for light polarised across c, where the crystal conducts best. That polarisation's ε₁ first rises through zero at 1.75 eV, but with an ε₂ of 5.5 that is too damped to count as a plasmon. The lowest zero that is sharp, or has little loss, is the plasmon at 12.67 eV.", "Up to 8 eV, the mean ε₂ of the transitions between bands has local peaks of 10 at 1.4 eV, 9.7 at 2.4 eV and 10 at 4.6 eV. For light polarised across c, the ε₂ of the transitions between bands is already over 1 at 0.3 eV, the lowest energy that is looked at, so no onset is given. A clear window, in which it stays under 1 just above the plasmon, is looked for only where the plasmon lies under 5 eV.", "At 633 nm, depending on the polarisation, it reflects 40% across c and 42% along c, a contrast of 2 points.", "Between 0.5 and 5 eV, a small sphere of it in water absorbs with its most prominent peak at 1.68 eV, where its cross-section for each volume is 21 μm² per μm³ and ε is −2.3 + 5.6i for the polarisation that absorbs most. By 5 eV that cross-section has risen further, to 44. The sphere's plasmon needs ε₁ near −3.5 and a small ε₂.", "From 0.50 eV to 1.07 eV the crystal is hyperbolic: ε₁ is negative for one polarisation and positive for another, and in both larger in size than ε₂. The loss matters least at 0.63 eV, where ε is −50 + 11i across c and 9.0 + 2.7i along c. Its lower end is set by the positive ε₁, where ε is 2.5 + 2.9i along c. Its upper end is set by the negative ε₁, where ε is −4.7 + 5.1i across c."]}, "run_times": {"this_property": ["r²SCAN+rVV10 single point with independent-particle optics (6 atoms, 384 k-points, 57 empty bands): 3.2 min on 4 vCPUs (AMD EPYC)."]}}